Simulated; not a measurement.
{"material": "amorphous Sb₁₉Ga₁₅Se₃₇Te₂₉", "family": "chalcogenide glasses", "design": {"Ge": 0, "As": 0, "Sb": 19, "Si": 0, "Ga": 15, "chalcogens": {"Se": 56, "Te": 44}}, "nominal_atomic_percent": {"Sb": 19, "Ga": 15, "Se": 36.96, "Te": 29.04}, "method": "A learned potential (a NEP fitted to r²SCAN-D3) cooled 16 melts of about 400 atoms from 1400 K at 0.5 K/ps in LAMMPS. The melts were cooled under 0.1 GPa, which was then released. The densities and neighbours are the potential's, at 300 K, over the 16 that stayed amorphous. The mean coordination counts an atom's neighbours, which lie within 1.18 times the sum of the covalent radii. The neighbours are counted in the same way. The rest are means over small cells, which the potential quenched faster. r²SCAN-D3 in the DFT code relaxed the atoms without spin, in a cell whose volume the potential had set, and HSE06 was run on the result. A gap lies between a cell's highest filled and lowest empty levels at Γ. The gap without tail states leaves about four orbitals per hundred atoms out of each band. The formation energy is from the elements' crystals, with no correction. The quench is many orders of magnitude faster than any real melt's, and the glass has no hydrogen or pores, so a deposited film may be denser or lighter. This composition may crystallise or unmix when it is really melted. In tests r²SCAN-D3 lowered the potential's resting cells by 20 to 75 meV/atom, so the potential's structures are approximate. No glass with Sb and without Ge was compared with measurements. In such selenides this potential has given Sb four Se at 2.72 Å, where measured Ge–Ga–Sb–Se glasses have three at 2.58 Å, so this network may be its artefact.", "check_against_measurements": {"summary": "This method's density was compared with 44 bulk chalcogenide glasses. It was 5% low on average and 12% low at worst, and a change between any two was off by 4.4% (root mean square). Between like glasses of one series it did no better than keeping the volume of an atom constant. The error follows the composition, for a reason that is unchecked. Ge–As–Se glasses with at most 25% Ge and at least 60% Se were 6 to 10% too light and GeS₂ 12%, while selenides with 33 to 40% Ge were within 2%, glasses with Ga within about 3%, and tellurides 0 to 5% too light. The number density is the same quantity over the known mean mass, so it has the same errors. No deposited film was compared, and nor was any gap, formation energy or coordination number.", "properties": {"density": {"bar": "met", "least_change_taken_as_resolved": "13%"}, "number density": {"bar": "met", "least_change_taken_as_resolved": "13%"}}}, "density_g_per_cm3": {"mean": 5.31, "standard_error": 0.009}, "atoms_per_nm3": {"mean": 32.028, "standard_error": 0.055}, "formation_energy_ev_per_atom": {"mean": -0.244, "standard_error": 0.007}, "each_glass_density_g_per_cm3": [5.328, 5.243, 5.298, 5.283, 5.35, 5.346, 5.372, 5.242, 5.33, 5.319, 5.316, 5.284, 5.352, 5.29, 5.285, 5.313], "small_cells": {"asked": 6, "relaxed": 6, "with_hse06": 6, "whose_relaxation_ended_early": 0, "with_crystalline_order": 0}, "run_times": ["a learned potential's quench at 0.5 K/ps in LAMMPS, 4 melts to a run, 4 runs (399 to 400 atoms): 4,772 to 7,339 s each on 4 vCPUs (AMD EPYC).", "a learned potential's quench of 6 small cells in LAMMPS (82 atoms): 211 s on 4 vCPUs (Intel Xeon).", "r²SCAN-D3 relaxation, 6 runs (78 to 82 atoms): 267 to 530 s each on 16 vCPUs (AMD EPYC, Intel Xeon).", "r²SCAN-D3 single point, 6 runs (78 to 82 atoms): 10 to 25 s each on 16 vCPUs (AMD EPYC, Intel Xeon).", "HSE06 single point, 6 runs (78 to 82 atoms): 27 to 54 s each on 16 vCPUs (AMD EPYC, Intel Xeon)."]}